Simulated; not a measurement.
{"formula": "Ti6MnFe", "space_group": "I4/mmm", "property": "relaxed structure and formation energy", "method": {"name": "r²SCAN", "program": "dft", "known_error": "On alloys and other crystals with few anions or none in our tests, it missed measured formation enthalpies by 0.05 eV per atom and volumes by 1.5% on average. Its competing phases and elements may have used any of our builds. Put on one zero, their energies agreed within 0.13 meV per atom in nine of ten, but about one magnetic run in fifty ended in another state."}, "notes": ["A learned potential took the relaxation's first steps, and DFT finished it. No distortion of lower symmetry was looked for, except any that an order of spins or orbitals brings, so the crystal may be unstable against one.", "The hull is built from a list of measured and predicted phases of these elements, in the same method. Most of those were relaxed by a learned potential and then loosely by DFT, which in a few left the potential's cell as it was.", "In our tests the cohesive energies of 22 transition metals missed by 0.4 eV per atom on average, and a compound carries its elements' errors in proportion.", "The states at the Fermi level are averaged over about 0.1 eV.", "A label such as Ti1 counts that element's sites, in the structure's order.", "The formation energy is relative to ω-Ti (lower in r²SCAN than its usual form), antiferromagnetic δ-Mn (lower in r²SCAN than its usual form) and ferromagnetic bcc Fe.", "Our list of phases has no other structure of this formula, so none was compared.", "r²SCAN puts the magnetic metals Cr, Fe and Co too low in energy beside many of their compounds, so one that has been made can seem unstable, most of all where that element is among its competing phases. In our tests, the formation energies of CoSb, Co₂P, Zr₂Co, HfCo₂, FeGe, FeSi and Cr₃Si lay about 0.1 to 0.2 eV per atom above measured ones, but those of Pt's alloys with Cr or Fe (CrPt₃, FePt, FePt₃ and Fe₃Pt) lay about as far below.", "r²SCAN can give a metal moments that are too large, or that the real one lacks, and can choose the wrong order."], "structure": {"cell": {"a": 4.229, "c": 13.537}, "sites": [["Ti", "4e", 0, 0, 0.2481], ["Ti", "8g", 0, 0.5, 0.1061], ["Mn", "2a", 0, 0, 0], ["Fe", "2b", 0, 0, 0.5]], "relaxed_in": "r²SCAN", "before_relaxation": {"source": "a calculated one from the Alexandria database", "space_group": "I4/mmm", "cell": {"a": 4.234, "c": 13.466}, "sites": [["Ti", "4e", 0, 0, 0.2485], ["Ti", "8g", 0, 0.5, 0.1073], ["Mn", "2a", 0, 0, 0], ["Fe", "2b", 0, 0, 0.5]]}}, "values": {"formation_energy_eV_per_atom": -0.038, "energy_above_hull_meV_per_atom": 51, "cohesive_energy_eV_per_atom": 4.54, "band_gap_eV": 0.0, "states_at_fermi_level_per_eV_per_atom": 0.73, "unenhanced_sommerfeld_coefficient_mJ_per_K2_per_mol_of_atoms": 1.73, "density_g_per_cm3": 5.46, "volume_Å3_per_atom": 15.13, "magnetic_order": "antiferromagnetic", "kind_of_order_is_decided_in_this_method": true, "net_moment_μB_per_formula_unit": 0.0, "dimensions_of_bonding": 3, "is_polar": false, "nearest_neighbours_Å": {"Ti–Fe": 2.56, "Ti–Mn": 2.56, "Ti–Ti": 2.86}, "neighbours": {"Ti1": "12 Ti (4 at 2.86, 4 at 2.89 and 4 at 2.99 Å)", "Ti2": "2 Mn at 2.56 Å, 2 Fe at 2.56 Å and 9 Ti at 2.86 to 2.99 Å", "Mn": "8 Ti at 2.56 Å and 4 Fe at 2.99 Å", "Fe": "8 Ti at 2.56 Å and 4 Mn at 2.99 Å"}, "lowest_mixture_of_other_formulas": [{"formula": "Ti", "share_of_atoms": 0.5}, {"formula": "Ti6MnFe5", "space_group": "Cmmm", "share_of_atoms": 0.3, "formation_energy_eV_per_atom": -0.215, "structure_is_from": "Alexandria"}, {"formula": "TiMn", "space_group": "Pm-3m", "share_of_atoms": 0.2, "formation_energy_eV_per_atom": -0.124, "structure_is_by_analogy": true}], "energy_above_that_mixture_meV_per_atom": 51}, "run_times": {"relaxation_and_ground_state": ["The learned potential PET-OMat, first guess at the structure, which DFT may not use (8 atoms): 19 s on 4 vCPUs (AMD EPYC).", "r²SCAN single point, 13 runs: from 10 s (8 atoms, 392 k-points, light settings) to 51 s (16 atoms, 196 k-points, spin-polarised, light settings) on 4 vCPUs (AMD EPYC), summing to 4.9 min.", "r²SCAN single point, 9 runs (spin-polarised): from 16 s (16 atoms, 196 k-points, light settings) to 83 s (16 atoms, 288 k-points, light settings) on 16 vCPUs (AMD EPYC), summing to 6.1 min.", "r²SCAN relaxation, 9 runs (spin-polarised): from 8 s (8 atoms, 288 k-points, 2 steps) to 66 s (16 atoms, 200 k-points, 5 steps) on 16 vCPUs (AMD EPYC), summing to 4.0 min.", "r²SCAN single point, 2 runs (8 atoms, spin-polarised, light settings): 41 s (400 k-points) and 46 s (392 k-points) on 4 vCPUs (AMD EPYC).", "r²SCAN single point with band energies (8 atoms, 768 k-points, bands at 477 k-points, spin-polarised): 64 s on 16 vCPUs (AMD EPYC).", "Together these used 3.4 vCPU-hours."]}}